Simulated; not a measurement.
{"formula": "La2Se3", "space_group": "R-3c", "property": "refractive index and optical absorption", "method": {"name": "r²SCAN+rVV10 by independent particles, moved to HSE06's gap, without excitons, local fields, phonons or spin–orbit coupling", "program": "dft", "known_error": "In our tests on 54 crystals with direct gaps over 1.2 eV, it missed the refractive index measured below the gap by 3% on average, while Abbe numbers were about a quarter too high, and absorption near the edge was often only half the measured."}, "notes": ["r²SCAN+rVV10 misplaces the f levels of La, so the transitions from or to them are unreliable.", "The onsets share the error of HSE06's gap. In our tests on 150 semiconductors to which it gave 1 to 4 eV, HSE06 missed the measured gap by 0.3 eV on average, and was up to about 1 eV too narrow in ionic ones.", "Coordinates of k are in the reciprocal axes of the conventional cell.", "The remaining notes are on the crystal's structure and ground state.", "The gap in r²SCAN+rVV10 is typically 20 to 30% too narrow, by our tests."], "caution": "Some of these results are doubtful; see the notes after them.", "structure": {"cell": {"a": 7.622, "c": 19.794}, "sites": [["La", "12c", 0, 0, 0.1457], ["Se", "18e", 0.2946, 0, 0.25]], "relaxed_in": "r²SCAN+rVV10", "starting_structure": "a calculated one from the Alexandria database"}, "values": {"refractive_index_at_long_wavelengths": 2.44, "electronic_permittivity": 5.97, "refractive_index_at_589_nm": 2.63, "refractive_index_at_589_nm_by_polarisation": {"across c": 2.64, "along c": 2.59}, "birefringence_at_long_wavelengths": 0.047, "birefringence_at_589_nm": 0.054, "abbe_number": 9.7, "onset_of_direct_absorption_at_1_per_μm_eV": 3.22, "onset_above_band_gap_eV": 0.11, "onset_of_direct_absorption_at_10_per_μm_eV": 3.34, "direct_absorption_at_589_nm_per_μm": 0, "efficiency_of_an_ideal_solar_cell_0.5_μm_thick_by_direct_absorption_percent": 2.6}, "ground_state": {"method": "r²SCAN+rVV10", "program": "dft", "energy_above_hull_meV_per_atom": 110, "magnetic_order": "none"}, "notes_on_the_results": {"notes": ["Every transition is moved up by 0.48 eV, which makes the least direct gap 3.22 eV, as in HSE06. The band gap in HSE06 is 3.12 eV, and without phonons nothing is absorbed between the two.", "The transition across r²SCAN+rVV10's least direct gap, at a point near k = (0.29, 0.29, 0), is weak: its Kane energy 2|p|²/m is 0.37 eV, as a mean over polarisations (0.52 across c and 0.07 along c). The first transition at that point whose mean Kane energy is 1 eV or more lies 0.88 eV higher.", "The polarisations' onsets lie close together: their spread, from where one reaches 1 per μm to where all do, is 0.02 eV.", "Up to 10 eV, the mean ε₂, smoothed by 0.1 eV, has peaks of 11 at 4.3 eV, 8.2 at 5.4 eV and 8.2 at 6.8 eV.", "Sunlight (AM1.5G) offers 1.3 mA/cm² above the band gap of 3.12 eV, of which a film 500 nm thick on a mirror, with no reflection at its front, absorbs 1.0 by direct transitions. With only the radiative loss of a perfect absorber with that gap, a film's efficiency would be 2.6%.", "Spin–orbit coupling, which is left out, narrows the band gap by 0.08 eV, and may move the onsets by as much.", "The remaining notes are on the crystal's structure and ground state.", "The crystal lies 110 meV per atom above another structure of this formula, one built by analogy with a form of Pm₂Se₃, in space group Pnma."]}, "run_times": {"this_property": ["HSE06 single point with band energies (10 atoms, 3×3×3 k-mesh, bands at 6 k-points): 38 s on 16 vCPUs (Intel Xeon).", "r²SCAN+rVV10 single point with independent-particle optics (10 atoms, 4×4×4 k-mesh, 176 bands, k·p interpolation between the k-points): 47 s on 4 vCPUs (Intel Xeon).", "r²SCAN+rVV10 single point with independent-particle optics (10 atoms, 4×4×4 k-mesh, 1 k-point for the optics, 72 empty bands): 45 s on 4 vCPUs (Intel Xeon).", "Together these used 16 vCPU-minutes."]}}